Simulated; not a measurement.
{"formula": "Mn15Si26", "space_group": "I-42d", "property": "relaxed structure and ground state", "method": {"name": "revPBE+D3", "program": "dft", "in_general": "The crystal is relaxed with density functional theory in a plane-wave PAW code, using revPBE+D3, with spin. That is revPBE, a GGA functional, with the D3(BJ) correction for dispersion forces. DFT starts from a learned potential's guess (PET-MAD or PET-OMat) where that lies near the starting structure, and from the starting structure too where the guess goes far. A few collinear magnetic orders are tried wherever a moment survives, and the relaxation keeps the starting symmetry unless such an order lowers it. All this is at 0 K, for perfectly ordered crystals, without zero-point energy, spin–orbit coupling or a Hubbard U."}, "values": {"volume_Å3_per_atom": 11.37, "density_g_per_cm3": 5.54, "formation_energy_eV_per_atom": -0.651, "band_gap_eV": 0.0, "magnetic_order": "none"}, "structure": {"cell": {"a": 5.402, "c": 63.896}, "sites": [["Mn", "4a", 0, 0, 0], ["Mn", "8c", 0, 0, 0.0663], ["Mn", "8c", 0, 0, 0.1336], ["Mn", "8c", 0, 0, 0.199], ["Mn", "8c", 0, 0, 0.2673], ["Mn", "8c", 0, 0, 0.332], ["Mn", "8c", 0, 0, 0.4011], ["Mn", "8c", 0, 0, 0.4653], ["Si", "8d", 0.3489, 0.25, 0.125], ["Si", "16e", 0.1542, 0.6964, 0.2197], ["Si", "16e", 0.152, 0.2106, 0.8956], ["Si", "16e", 0.1511, 0.7286, 0.4895], ["Si", "16e", 0.1638, 0.1691, 0.433], ["Si", "16e", 0.1568, 0.185, 0.1647], ["Si", "16e", 0.1598, 0.6761, 0.9511]], "relaxed_in": "revPBE+D3", "starting_structure": "a measured one from the Crystallography Open Database", "before_relaxation": {"space_group": "I-42d", "cell": {"a": 5.531, "c": 65.311}, "sites": [["Mn", "4a", 0, 0, 0], ["Mn", "8c", 0, 0, 0.0653], ["Mn", "8c", 0, 0, 0.133], ["Mn", "8c", 0, 0, 0.1996], ["Mn", "8c", 0, 0, 0.2669], ["Mn", "8c", 0, 0, 0.3326], ["Mn", "8c", 0, 0, 0.4013], ["Mn", "8c", 0, 0, 0.4644], ["Si", "8d", 0.3479, 0.25, 0.125], ["Si", "16e", 0.1485, 0.6811, 0.2189], ["Si", "16e", 0.1523, 0.2256, 0.8937], ["Si", "16e", 0.1555, 0.7161, 0.4881], ["Si", "16e", 0.1566, 0.1657, 0.432], ["Si", "16e", 0.1591, 0.1878, 0.1652], ["Si", "16e", 0.1642, 0.6833, 0.952]]}}, "measured": ["The calculation began from the structure of COD 2310427 (Knott et al., Acta Crystallographica, 1967)."], "notes_on_the_results": {"notes": ["Relaxed Mn₁₅Si₂₆: space group I-42d, 82 atoms in the primitive cell, 11.37 Å³ per atom, 5.54 g/cm³", "Neighbours: Mn1, Mn3, Mn5, Mn7 and Mn8 have 8 Si at 2.26 to 2.50 Å and 4 Mn at 2.89 to 2.92 Å. Mn2 has 10 Si (4 at 2.25 to 2.26 and 6 at 2.55 to 2.81 Å) and 4 Mn (2 at 2.87 and 2 at 2.88 Å). Mn4 has 8 Si (4 at 2.24 to 2.27 and 4 at 2.54 to 2.56 Å) and 4 Mn (2 at 2.87 and 2 at 2.89 Å). Mn6 has 8 Si at 2.25 to 2.53 Å and 4 Mn (2 at 2.88 and 2 at 2.91 Å). Si1 has 4 Mn (2 at 2.29 and 2 at 2.38 Å) and 2 Si at 2.65 Å. Si2 and Si6 have 5 Mn at 2.26 to 2.67 Å and 4 Si at 2.41 to 2.70 Å. Si3 has 5 Mn (4 at 2.27 to 2.47 and 1 at 2.81 Å) and 7 Si at 2.49 to 2.83 Å. Si4 has 4 Mn at 2.28 to 2.43 Å and 6 Si at 2.56 to 2.81 Å. Si5 and Si7 have 5 Mn at 2.24 to 2.55 Å and 5 Si at 2.39 to 2.71 Å.", "Formation energy: −0.651 eV per atom, from antiferromagnetic γ-Mn (space group I4/mmm, not its usual form) and Si (space group Fd-3m).", "Magnetism: no moments. No lower state came from starting with parallel or opposed spins. The first, coarse run had moments, which died in the relaxation.", "Band gap (revPBE+D3): none, so it is a metal. Its Fermi level lies less than 0.1 eV below a gap of about 0.9 eV, with 2 holes between them for every 82 atoms. The density of states at the Fermi level, averaged over about 0.1 eV, is 0.46 per eV per atom."]}, "run_times": {"this_calculation": ["The learned potential PET-OMat, first guess at the structure, which DFT may not use (82 atoms): 13 s on 4 vCPUs (AMD EPYC).", "revPBE+D3 single point, 22 runs (82 atoms): from 33 s (49 k-points, light settings) to 5.9 min (25 k-points, spin-polarised) on 16 vCPUs, summing to 52 min.", "revPBE+D3 relaxation, 2 runs (82 atoms, 49 k-points, spin-polarised, 6 steps): 5.6 to 9.1 min each on 16 vCPUs (Intel Xeon).", "revPBE+D3 single point with band energies (82 atoms, 81 k-points, bands at 48 k-points): 7.2 min on 16 vCPUs (Intel Xeon).", "s-dftd3, D3 dispersion energies at several volumes (82 atoms): 2 s on 4 vCPUs (AMD EPYC).", "Together these used 20 vCPU-hours."]}}